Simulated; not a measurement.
{"formula": "Na4Fe3AlO8", "space_group": "P1", "property": "Bader charges", "method": {"name": "r²SCAN+U (U = 2.5 eV on Fe), with Bader's analysis of the density", "program": "our DFT code", "known_error": "In our tests on over 100 crystals, our DFT code's and VASP's mean charges of an element differed by 0.01 e in the median, and by about 0.3 e at most, in perchlorates, where our DFT code's match a calculation with all the electrons."}, "notes": ["Sites are numbered by element in the order of the structure's list, and are given only where an element's atoms differ by 0.05 e or more.", "A Bader charge is not an oxidation state: in a salt it's usually smaller, and in an alloy it also counts how the atoms share the space.", "Our own script averages the atoms' charges, and gives any maximum of the density on a bond between two like atoms of a non-metal or metalloid to those atoms.", "The remaining notes are on the crystal's structure and ground state.", "In our tests on oxides, the gap in r²SCAN with a U missed measured ones by 0.5 eV on average, and was about as often too wide as too narrow.", "r²SCAN+U can choose the wrong magnetic order, or give one to a crystal that really has none."], "values": {"mean_charges_e": {"Na": 0.87, "Fe": 1.79, "Al": 2.55, "O": -1.43}, "charges_of_unlike_sites_e": {"O1": -1.53, "O2": -1.32, "O3": -1.54, "O4": -1.53, "O5": -1.52, "O6": -1.32, "O7": -1.33, "O8": -1.33}, "mean_basin_volumes_Å3": {"Na": 8.8, "Fe": 9.9, "Al": 3.6, "O": 18.0}}, "structure": {"cell": {"a": 5.327, "b": 5.621, "c": 7.094, "alpha": 89.89, "beta": 90.04, "gamma": 90.14}, "sites": [["Na", "1a", 0, 0, 0], ["Na", "1a", 0.0011, 0.4919, 0.7488], ["Na", "1a", 0.4955, 0.1431, 0.2485], ["Na", "1a", 0.4976, 0.6467, 0.5081], ["Fe", "1a", 0.011, 0.0049, 0.5041], ["Fe", "1a", 0.0143, 0.5042, 0.2529], ["Fe", "1a", 0.514, 0.6403, 0.9947], ["Al", "1a", 0.5124, 0.1391, 0.7523], ["O", "1a", 0.3599, 0.0336, 0.5476], ["O", "1a", 0.3608, 0.5332, 0.2158], ["O", "1a", 0.4335, 0.965, 0.9527], ["O", "1a", 0.4328, 0.4419, 0.7879], ["O", "1a", 0.8398, 0.1179, 0.7167], ["O", "1a", 0.8594, 0.6178, 0.0349], ["O", "1a", 0.9327, 0.683, 0.4671], ["O", "1a", 0.9348, 0.1816, 0.2866]], "relaxed_in": "r²SCAN+U (U = 2.5 eV on Fe)", "starting_structure": "a calculated one from the Materials Project"}, "ground_state": {"method": "r²SCAN+U", "program": "our DFT code", "energy_above_hull_meV_per_atom": 14, "magnetic_order": "antiferromagnetic"}, "run_times": {"this_property": ["Our DFT code, r²SCAN+U single point with Bader charges (32 atoms, 96 k-points, spin-polarised): 3.5 min on 16 vCPUs (Intel Xeon)."]}}